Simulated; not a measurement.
{"formula": "MoZn3", "space_group": "P6_3/mmc", "property": "relaxed structure and formation energy", "method": {"name": "r²SCAN", "program": "dft", "known_error": "On alloys and other crystals with few anions or none in our tests, it missed measured formation enthalpies by 0.05 eV per atom and volumes by 1.5% on average. Its competing phases and elements may have used any of our builds. Put on one zero, their energies agreed within 0.13 meV per atom in nine of ten, but about one magnetic run in fifty ended in another state."}, "notes": ["A learned potential took the relaxation's first steps, and DFT finished it. No distortion of lower symmetry was looked for, except any that an order of spins or orbitals brings, so the crystal may be unstable against one.", "The hull is built from a list of measured and predicted phases of these elements, in the same method. Most of those were relaxed by a learned potential and then loosely by DFT, which in a few left the potential's cell as it was.", "In our tests the cohesive energies of 22 transition metals missed by 0.4 eV per atom on average, and a compound carries its elements' errors in proportion.", "The states at the Fermi level are averaged over about 0.1 eV.", "A label such as Mo1 counts that element's sites, in the structure's order.", "The formation energy is relative to bcc Mo and hcp Zn."], "caution": "Some of these results are doubtful; see the notes after them.", "values": {"formation_energy_eV_per_atom": -0.017, "energy_above_hull_meV_per_atom": 60, "cohesive_energy_eV_per_atom": 2.53, "band_gap_eV": 0.0, "states_at_fermi_level_per_eV_per_atom": 0.16, "unenhanced_sommerfeld_coefficient_mJ_per_K2_per_mol_of_atoms": 0.37, "density_g_per_cm3": 8.64, "volume_Å3_per_atom": 14.04, "magnetic_order": "none", "dimensions_of_bonding": 3, "is_polar": false, "nearest_neighbours_Å": {"Zn–Zn": 2.69, "Mo–Zn": 2.7}, "neighbours": {"Mo1": "12 Zn (6 at 2.70 and 6 at 2.72 Å) [cuboctahedron]", "Mo2": "12 Zn (6 at 2.70 and 6 at 2.72 Å) [anticuboctahedron]", "Zn1": "8 Zn (4 at 2.70 and 4 at 2.72 Å) and 4 Mo (2 at 2.70 and 2 at 2.72 Å) [cuboctahedron]", "Zn2": "8 Zn (2 at 2.69, 2 at 2.70 and 4 at 2.72 Å) and 4 Mo (2 at 2.70 and 2 at 2.72 Å) [anticuboctahedron]"}, "shortest_distances_of_other_pairs_Å": {"Mo–Mo": 3.83}, "lowest_mixture_of_other_formulas": [{"formula": "MoZn6", "space_group": "Fm-3m", "share_of_atoms": 0.875, "formation_energy_eV_per_atom": -0.04, "structure_is_from": "the Materials Project"}, {"formula": "Mo", "share_of_atoms": 0.125}], "energy_above_that_mixture_meV_per_atom": 18}, "structure": {"cell": {"a": 5.393, "c": 8.918}, "sites": [["Mo", "2a", 0, 0, 0], ["Mo", "2c", "1/3", "2/3", 0.25], ["Zn", "6g", 0.5, 0, 0], ["Zn", "6h", 0.8336, 0.6672, 0.25]], "relaxed_in": "r²SCAN", "before_relaxation": {"source": "a calculated one from the Alexandria database", "space_group": "P6_3/mmc", "cell": {"a": 5.456, "c": 9}, "sites": [["Mo", "2a", 0, 0, 0], ["Mo", "2c", "1/3", "2/3", 0.25], ["Zn", "6g", 0.5, 0, 0], ["Zn", "6h", 0.834, 0.668, 0.25]]}}, "notes_on_the_results": {"notes": ["The crystal lies 60 meV per atom above another structure of this formula, one from OQMD in space group Pm-3m. That structure has a formation energy of −0.078 eV per atom and 14.0 Å³ per atom, and is listed with 4 atoms in its primitive cell. On its own mesh of k-points, that structure's gap is zero in r²SCAN.", "No lower state came from starting with parallel or opposed spins.", "It has no gap, as the valence and conduction bands overlap, by at least 0.37 eV."]}, "run_times": {"relaxation_and_ground_state": ["The learned potential PET-MAD, first guess at the structure, which DFT may not use (16 atoms): 13 s on 4 vCPUs (Intel Xeon).", "r²SCAN single point, 7 runs (16 atoms): from 14 s (196 k-points, light settings) to 40 s (486 k-points) on 4 vCPUs (Intel Xeon), summing to 3.0 min.", "r²SCAN single point, 4 runs (spin-polarised, light settings): from 9 s (16 atoms, 196 k-points) to 99 s (32 atoms, 98 k-points) on 16 vCPUs (Intel Xeon), summing to 3.3 min.", "r²SCAN relaxation (16 atoms, 245 k-points, 5 steps): 16 s on 16 vCPUs (Intel Xeon).", "r²SCAN single point with band energies, 3 runs (16 atoms, 320 k-points): from 12 s (bands at 35 k-points) to 17 s (bands at 301 k-points) on 16 vCPUs (Intel Xeon), summing to 43 s.", "Together these used 82 vCPU-minutes."]}}